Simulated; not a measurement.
{"property": "adsorption energy", "adsorbate": "C4F8", "adsorbate_name": "octafluorocyclobutane", "adsorbate_formula": "C4F8", "surface": "bare monoclinic ZrO₂(-111)", "series": ["Adsorption of the fluorocarbons on bare monoclinic ZrO₂(-111), changing the carbon frame", "Adsorption of C4F8 on bare oxides, changing the oxide", "Adsorption of C4F8 on monoclinic ZrO₂(-111), changing how the surface is ended"], "definition": "The energy of the slab with one adsorbate, less those of the relaxed clean slab and the free adsorbate, so that a negative one means binding. It has no zero-point, thermal or spin–orbit term.", "method": "Plane-wave PAW DFT, with a dipole correction and Gaussian smearing of 0.01 eV, extrapolated to none. r²SCAN+rVV10 relaxed the slabs at a cutoff of 570 eV with the Γ point. rev-vdW-DF2, RPBE-D3, HSE06-D3 and ωB97M-V are self-consistent single points on those structures, at 510 eV (570 for ωB97M-V). D3 is the dftd3 library's, with zero damping for RPBE and Becke–Johnson damping for HSE06. The free adsorbate is in a box, at Γ, relaxed from a conformer that the learned potential OrbMol chose. The DFT code's cutoffs are the middle of a smooth edge, and its single points have its search for lower electronic states. The slab's runs have no spin, and that with the adsorbate was tested for a magnetic state.", "slab": "The slab was cut from the bulk crystal, with 3 trilayers, of which the lowest is held. Its back is bare and relaxed. Its cell has 72 O and 36 Zr, and one adsorbate on one side, which is 0.75 per nm².", "search": "The learned potential PET-MAD with D3 and another learned potential proposed poses from 240 starts and 48 further moves. DFT took a few steps in 10 trials, and went on to relax 4. The search was for the whole molecule, and didn't look for its reactions, whose products may lie much lower. Starts were put in contact, so a barrier may lie between the gas and a structure here.", "known_errors": "Against 25 measured energies of small molecules on bare MgO, TiO₂ and ZnO, r²SCAN+rVV10 passed our check. It missed them by 0.12 eV on average (20% of their mean), always binding too strongly, and changes between like cases by 0.08 eV (23%). The other methods' errors in the energies were 9% in rev-vdW-DF2, 17% in RPBE-D3, 24% in HSE06-D3 and 19% in ωB97M-V. None of those adsorbates had F, so this case counts as unchecked. In 76 adsorptions of molecules on silicon and, less often, its oxide and nitride, mostly weak ones, the mean differences from our values corrected to CCSD(T) were 8% (0.05 eV) for r²SCAN+rVV10, 10% for rev-vdW-DF2, 12% for ωB97M-V, 15% for RPBE-D3 and 17% for HSE06-D3. In 70 random cases, two searches that were at least as thorough as this one differed by over 0.05 eV in five (by up to 1.2 eV, or about 50%), and in a sixth only one of them found a minimum with the molecule whole. So a lower structure is missed in a few per cent or more. In 25 cases, 1.3 to 2 times the area moved the energy by 0.02 eV on average (1%), and 0.19 at most. In 27 cases on nine crystalline faces, a slab half as thick again moved it by 0.01 eV on average (1%) and 0.08 at most, but on rutile TiO₂(110) the thickness moved it by up to 0.3 eV (12%).", "adsorption_energy_eV": {"r²SCAN+rVV10": -0.66, "rev-vdW-DF2": -0.42, "RPBE-D3": -0.24, "HSE06-D3": -0.52, "ωB97M-V": -0.66}, "agreement": "The 5 functionals agree on the sign. They span 0.42 eV, or 64% of r²SCAN+rVV10's value.", "in_r²SCAN+rVV10": {"geometry": {"about": "A bond here is a distance within 0.4 Å of the sum of two covalent radii, or 0.3 Å with H.", "binding": "2 of its F are each bonded to 1 Zr of the surface.", "bonds_to_the_surface": {"adsorbate F (which had bonds to 1 C) to surface Zr (which had bonds to 6 O)": {"ang": [2.64, 2.68], "bond_index_ICOBI": [0.1, 0.08]}}, "height_of_its_lowest_F_over_the_outermost_O_ang": 1.21, "its_most_changed_bonds_free_and_adsorbed_ang": {"C–F": [[1.331, 1.353], [1.34, 1.361], [1.34, 1.324], [1.331, 1.324]]}, "largest_move_in_the_slab_but_for_H_ang": {"O": 0.09}, "shortest_distance_to_its_periodic_images_ang": 8.04}, "parts_of_the_energy_eV": {"straining_the_slab": 0.02, "straining_the_adsorbate": 0.03, "joining_the_two_in_those_shapes": -0.71}, "rVV10's_term_within_the_whole_eV": -0.37, "bader_charges_e": {"net_on_the_adsorbate's_atoms": -0.04, "at_its_closest_bonds_before_and_after": {"adsorbate F (which had bonds to 1 C)": [-0.65, -0.68], "surface Zr (which had bonds to 6 O)": [2.65, 2.66]}}, "dipole_of_the_free_adsorbate_debye": 0.0, "shift_of_the_vacuum_level_on_adsorption_eV": -0.32, "other_relaxed_structures": [{"binding": "Its F is near enough to the surface's Zr for a long or partial bond.", "closest_bonds": ["adsorbate F (which had bonds to 1 C) to surface Zr (which had bonds to 6 O), 2.74 Å"], "energy_from_the_same_zero_eV": -0.65}], "structure": {"about": "In Å, from the slab's nearest atom, with z along the outward normal.", "cell_ang": [[11.97, 0.0, 0.0], [-4.981, 11.115, 0.0], [0.0, 0.0, 30.0]], "adsorbate": ["F 0.83 -1.84 3.10", "C 0.64 -0.59 3.48", "F -0.21 0.05 2.63", "C 1.94 0.25 3.78", "F 3.04 -0.49 3.80", "F 2.11 1.35 3.02", "C 1.38 0.58 5.22", "F 0.98 1.85 5.33", "F 2.19 0.26 6.22", "C 0.19 -0.41 4.98", "F 0.31 -1.54 5.67", "F -1.03 0.11 5.14"], "nearest_atoms_of_the_slab": ["Zr 0.00 0.00 0.00", "Zr 3.10 1.49 0.53", "O 1.91 -0.43 0.85", "O -1.95 -0.54 0.40", "O 1.94 3.41 0.96", "O -1.15 1.80 0.30", "O 4.64 0.61 1.42", "O 1.27 -4.03 0.97", "O -1.69 -3.08 1.42", "Zr 2.48 -2.48 0.26", "O 0.42 -2.02 -0.53", "O 1.21 1.57 -0.71", "O 4.39 3.17 0.49"]}}, "orbital_levels_from_the_vacuum_eV": {"about": "A thin slab's edges differ from a thick crystal's, and may be those of either face. An empty level within 1.2 eV of the vacuum is left out.", "r²SCAN+rVV10": {"clean_slab_over_the_whole_zone": {"highest_filled": -6.85, "lowest_empty": -2.74}, "free_adsorbate": {"highest_filled": -8.22, "lowest_empty": -1.9}, "with_the_adsorbate_on_the_mesh": {"highest_filled": -6.56, "lowest_empty": -2.42, "shares_of_those_on_the_adsorbate": [0.0, 0.67]}}, "HSE06": {"clean_slab_over_the_whole_zone": {"highest_filled": -7.54, "lowest_empty": -2.34}, "free_adsorbate": {"highest_filled": -9.23, "lowest_empty": -1.52}, "with_the_adsorbate_on_the_mesh": {"highest_filled": -7.26, "lowest_empty": -2.01, "shares_of_those_on_the_adsorbate": [0.0, 0.26]}}}, "runs_below": "They are those on the slab with its adsorbate, and any that ran out of memory. The references' had like inputs, and are left out with their warnings. The first steps were stopped after six on purpose, which the DFT code can call a failure.", "run_times": ["relaxations with a learned potential, and not DFT (120 atoms): 14 s on one shared H100.", "search for poses with the learned potential PET-MAD-S 1.6.0 and D3 (120 atoms): 1,313 s on 16 vCPUs (Intel Xeon).", "r²SCAN+rVV10 first steps from several poses in the DFT code, 3 runs (120 atoms): 250 to 599 s each on 8 vCPUs (AMD EPYC).", "r²SCAN+rVV10 relaxation, 4 runs (120 atoms): 48 to 385 s each on 8 vCPUs (AMD EPYC).", "r²SCAN+rVV10 single point, 3 runs (120 atoms): 240 to 462 s each on 8 vCPUs (AMD EPYC).", "rev-vdW-DF2 and RPBE single points (120 atoms): 58 s on 8 vCPUs (AMD EPYC).", "HSE06 single point (120 atoms): 18 s on one H200.", "ωB97M-V single point (120 atoms): 28 s on one H200."]}